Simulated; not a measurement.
{"formula": "Tl2HgNpBr6", "space_group": "R3", "property": "band gap", "method": {"name": "HSE06, without phonons or spin–orbit coupling", "program": "dft", "known_error": "We have no test on such magnets, and in our tests on four magnetic dioxides of actinides HSE06 missed the measured gap by 0.3 eV on average."}, "notes": ["The least direct gap is taken within one spin.", "Spin–orbit coupling, which is left out, splits a partly filled f shell, and may change this gap markedly.", "Coordinates of k are in the reciprocal axes of the conventional cell.", "The remaining notes are on the crystal's structure and ground state.", "A partly filled 5f shell has several states in r²SCAN, and a calculation can end in one that is up to 0.1 eV per atom above the lowest, with another gap and another ranking of the magnetic orders.", "The ground state's moments on neptunium are the spins alone, without the orbital moments that spin–orbit coupling brings. The real moments on neptunium, and their order, may be quite different, or they may vanish.", "r²SCAN puts the filled 5f levels of neptunium too high and the empty ones too low, so the real gap may be much wider than r²SCAN's, as it was by 1.5 to 2 eV in our tests of three dioxides.", "r²SCAN+rVV10 can choose the wrong magnetic order, or give one to a crystal that really has none."], "caution": "The crystal's structure or ground state is in some doubt; see the notes after the results.", "values": {"band_gap_eV": 2.2, "gap_type": "indirect", "valence_top_at": "Γ", "conduction_bottom_at": "zone-boundary point k = (0, 0.5, 1)", "least_direct_gap_eV": 2.28, "least_direct_gap_at": "Γ", "band_gap_with_spin_orbit_eV": null}, "structure": {"cell": {"a": 7.618, "c": 23.629}, "sites": [["Tl", "3a", 0, 0, 0], ["Tl", "3a", 0, 0, 0.4659], ["Hg", "3a", 0, 0, 0.1446], ["Np", "3a", 0, 0, 0.6367], ["Br", "9b", 0.069, 0.7448, 0.5684], ["Br", "9b", 0.0855, 0.3409, 0.371]], "relaxed_in": "r²SCAN+rVV10", "starting_structure": "a calculated one from the Alexandria database"}, "ground_state": {"method": "r²SCAN+rVV10", "program": "dft", "energy_above_hull_meV_per_atom": 141, "band_gap_eV": 1.36, "band_gap_with_spin_orbit_eV": 1.3, "magnetic_order": "ferromagnetic", "kind_of_order_is_decided_in_this_method": false}, "notes_on_the_results": {"notes": ["Both edges belong to the majority spin.", "HSE06 with spin–orbit coupling isn't set up here for magnets. The change that the coupling makes in r²SCAN+rVV10 would leave a gap of 2.14 eV, but what it does to this partly filled shell there needn't hold in HSE06.", "The remaining notes are on the crystal's structure and ground state.", "The crystal's relaxation moved far from the starting structure.", "The magnetic order is undecided, since the lowest states are too close to rank with confidence.", "The gap depends on the order: in r²SCAN+rVV10 and on the same k-points, another state, with opposed spins and no net moment, has a gap that is 0.08 eV wider."]}, "run_times": {"this_property": ["HSE06 single point with band energies, 2 runs (10 atoms, 25 k-points, bands at 3 k-points, spin-polarised): 3.0 to 8.1 min each on 16 vCPUs (Intel Xeon).", "PBEsol+U single point, 3 runs (10 atoms, 2×2×2 k-mesh, spin-polarised): 10 to 67 s each on 4 vCPUs (Intel Xeon), summing to 98 s.", "PBEsol+U search for the lowest filling of the orbitals (10 atoms, 2×2×2 k-mesh, spin-polarised, light settings): 2.4 min on 4 vCPUs (Intel Xeon).", "Together these used 3.2 vCPU-hours."]}}